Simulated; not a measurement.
{"formula": "Y2Mg", "space_group": "P4/mmm", "property": "relaxed structure and formation energy", "method": {"name": "r²SCAN", "program": "dft", "known_error": "On alloys and other crystals with few anions or none in our tests, it missed measured formation enthalpies by 0.05 eV per atom and volumes by 1.5% on average. Its competing phases and elements may have used any of our builds. Put on one zero, their energies agreed within 0.13 meV per atom in nine of ten, but about one magnetic run in fifty ended in another state."}, "notes": ["A learned potential took the relaxation's first steps, and DFT finished it. No distortion of lower symmetry was looked for, except any that an order of spins or orbitals brings, so the crystal may be unstable against one.", "The hull is built from a list of measured and predicted phases of these elements, in the same method. Most of those were relaxed by a learned potential and then loosely by DFT, which in a few left the potential's cell as it was.", "In our tests the cohesive energies of 22 transition metals missed by 0.4 eV per atom on average, and a compound carries its elements' errors in proportion.", "The states at the Fermi level are averaged over about 0.1 eV.", "A label such as Y1 counts that element's sites, in the structure's order.", "The formation energy is relative to hcp Y (ferromagnetic in r²SCAN, unlike the real metal; the moments lower that metal by about 40 meV per Y atom) and hcp Mg.", "r²SCAN can give a metal moments that are too large, or that the real one lacks, and can choose the wrong order."], "caution": "Some of these results are doubtful; see the notes after them.", "structure": {"cell": {"a": 3.785, "c": 12.462}, "sites": [["Y", "1a", 0, 0, 0], ["Y", "1d", 0.5, 0.5, 0.5], ["Y", "2g", 0, 0, 0.3116], ["Mg", "2h", 0.5, 0.5, 0.1548]], "relaxed_in": "r²SCAN", "before_relaxation": {"source": "a calculated one from the Alexandria database", "space_group": "P4/mmm", "cell": {"a": 3.692, "c": 12.888}, "sites": [["Y", "1a", 0, 0, 0], ["Y", "1d", 0.5, 0.5, 0.5], ["Y", "2g", 0, 0, 0.3092], ["Mg", "2h", 0.5, 0.5, 0.153]]}}, "values": {"formation_energy_eV_per_atom": -0.058, "energy_above_hull_meV_per_atom": 17, "cohesive_energy_eV_per_atom": 3.37, "band_gap_eV": 0.0, "states_at_fermi_level_per_eV_per_atom": 1.05, "unenhanced_sommerfeld_coefficient_mJ_per_K2_per_mol_of_atoms": 2.47, "density_g_per_cm3": 3.76, "volume_Å3_per_atom": 29.76, "magnetic_order": "ferrimagnetic", "kind_of_order_is_decided_in_this_method": false, "net_moment_μB_per_formula_unit": 0.23, "dimensions_of_bonding": 3, "is_polar": false, "nearest_neighbours_Å": {"Y–Mg": 3.3, "Y–Y": 3.56}, "neighbours": {"Y1": "8 Mg at 3.30 Å and 6 Y (4 at 3.79 and 2 at 3.88 Å)", "Y2": "12 Y (8 at 3.56 and 4 at 3.79 Å)", "Y3": "4 Mg at 3.31 Å and 9 Y (4 at 3.56, 4 at 3.79 and 1 at 3.88 Å)", "Mg": "8 Y (4 at 3.30 and 4 at 3.31 Å)"}, "shortest_distances_of_other_pairs_Å": {"Mg–Mg": 3.79}, "lowest_mixture_of_other_formulas": [{"formula": "YMg", "space_group": "Pm-3m", "share_of_atoms": 0.667, "formation_energy_eV_per_atom": -0.112, "structure_is_from": "the Materials Project"}, {"formula": "Y", "share_of_atoms": 0.333}], "energy_above_that_mixture_meV_per_atom": 17}, "notes_on_the_results": {"notes": ["Another structure of this formula, one from the Materials Project in space group Cmcm, lies 8 meV per atom below the crystal. That structure has a formation energy of −0.066 eV per atom and 29.4 Å³ per atom, and is listed with 6 atoms in its primitive cell. On its own mesh of k-points, that structure's gap is zero in r²SCAN.", "The magnetic order is undecided, since most of the net moment is that of Y spins, alone or in chains or layers, on which the other spins' couplings largely cancel, and no order was obtained that differs only in that these alternate.", "In its magnetic order, a distortion shifts atoms by up to 0.02 Å, which is averaged out in the structure that is given."]}, "run_times": {"relaxation_and_ground_state": ["The learned potential PET-MAD, first guess at the structure, which DFT may not use (6 atoms): 13 s on 4 vCPUs (AMD EPYC).", "r²SCAN single point, 12 runs: from 9 s (6 atoms, 50 k-points, spin-polarised) to 93 s (6 atoms, 800 k-points, spin-polarised) on 4 vCPUs (AMD EPYC), summing to 7.2 min.", "r²SCAN single point, 6 runs (spin-polarised): from 9 s (12 atoms, 128 k-points, light settings) to 71 s (24 atoms, 200 k-points) on 16 vCPUs (AMD EPYC), summing to 3.3 min.", "r²SCAN relaxation, 3 runs (spin-polarised): from 25 s (6 atoms, 196 k-points, 6 steps) to 50 s (24 atoms, 60 k-points, 6 steps) on 16 vCPUs (AMD EPYC), summing to 1.7 min.", "r²SCAN single point, 2 runs (12 atoms, 128 k-points, spin-polarised, light settings): 30 to 77 s each on 16 vCPUs.", "r²SCAN single point, 2 runs (12 atoms, 128 k-points, spin-polarised, light settings): 28 to 55 s each on 4 vCPUs (AMD EPYC).", "r²SCAN single point with band energies (6 atoms, 800 k-points, bands at 126 k-points, spin-polarised): 29 s on 16 vCPUs (AMD EPYC).", "Together these used 2.5 vCPU-hours."]}}